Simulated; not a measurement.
{"stack_from_the_bottom_up": "Ru(0001) | 7 atomic planes of Ta(110) | Ru(0001)", "subject": "The electrical resistance and the adhesion of a thin crystalline layer between two conductors, as at the floor of a via in a chip's wiring.", "series": ["Conductors on both sides of 7 atomic planes of Ta(110) (what changes is the conductor, and with it the match of the lattices)", "Films of Ta(110) between two crystals of Ru(0001) (what changes is the film's thickness)"], "method": {"structure": "Plane-wave PAW r²SCAN in our DFT code, at 0 K, with a smooth cutoff centred on 450 eV and no spin–orbit coupling. The slab has 173 atoms and 70 Å², with vacuum beyond it and a dipole correction. Its crystals share one plane lattice, at which each bulk was relaxed along the normal. Each lead's outer planes keep that bulk's spacing, and the upper ones move as one block. The rest was relaxed with 12 k-points in the plane and 0.2 eV of Gaussian smearing, without spin.", "search": "The learned potentials PET-MAD-XS and PET-MAD proposed forms, in 360 relaxations and short anneals. Those varied each crystal's translation and twin, and the number of each lead's atoms at its face (by whole formula units), which come from or go to its bulk. 2 of 2 independent searches ended within 0.01 J/m² of PET-MAD's lowest. r²SCAN relaxed 1 form, and the lowest that kept both leads' crystals whole is given. The faces, their terminations and orientation, and the repeat were chosen, and not searched. The interfaces were kept sharp, so mixing and reaction weren't tried.", "resistance": "Landauer transmission at zero bias between two semi-infinite perfect crystals, from plane-wave PAW DFT in our DFT code, in r²SCAN, PBEsol and LAK (the meta-GGA of Lebeda, Aschebrock and Kümmel), all on one structure. The junction's potential comes from a slab of 294 atoms, with about 15 Å or more of each crystal, k-points that span 38 Å or more, a Gaussian smearing of 0.1 eV and no search for lower electronic states. Each crystal's potential comes from a bulk run of its own. The plane waves fade out smoothly around 450 eV in r²SCAN, 360 eV in PBEsol and 570 eV in LAK. The conductance per area, G, is averaged over the electrons' energies at 300 K, with the atoms at rest, and is summed over 82 inequivalent k-points in r²SCAN, on a fixed mesh of 20×8. With G₁ and G₂ the perfect crystals' ballistic conductances, the specific resistance is 1/G − (1/G₁ + 1/G₂)/2, a formula that takes the arriving electrons' directions to be randomised. 1 fΩ m² is 10⁻¹⁵ Ω m².", "adhesion": "The work of adhesion parts two materials. A bare lead is left with a perfect, pure face, for which any atoms come from or go to its bulk, and a film stays on its other side. The stack has the same layers from both ends, so only its upper side was parted. Each half keeps the stack's plane lattice, and was shaken and relaxed by r²SCAN, with no search for reconstructions. The energies are single points with 24 k-points and 0.15 eV of smearing, extrapolated to none, each with a search for lower electronic states, which tries other magnetic orders in r²SCAN only. PBEsol and RPBE use r²SCAN's structures, scaled evenly to their own mean volume of the two leads."}, "checks_and_errors": {"resistance": "This method missed its lab check. On sharp joins of 27 pairs of elemental metals, the main method differed from the resistances measured in cold, mostly sputtered multilayers by a factor of 1.8 on average, with 16 too high, and several off by over threefold. A magnet counted by a quarter of the sum of its two spins' resistances. Without the 4 pairs that mix most in those samples the mean factor was 1.6. Where two pairs' measurements differ by over 75%, it ordered them rightly 83% of the time. Through a layer of h-BN it was many orders of magnitude under the one measurement, whose transferred sheet may not have been in clean contact. We found no usable measurement for a conducting liner, a residue or a compound's join. As a second code, SIESTA with TBtrans repeated 88 of our smaller junctions in PBEsol, on the same structures and by the same formula. Of those, 53 had a liner or residue, and 81 were drawn at random. It gave no result on 2 more. It hadn't finished 2 more. Our DFT code's whole resistance differed from SIESTA's by a median 1.9%, and by at most 17%.", "adhesion": "Works of adhesion missed our lab check, on 12 similar pairs, nearly all with Cu. Clean cells at 0 K differed from the measurements, most of which were made hot, by 99% of their size on average (10 too high).", "our_tests_of_these_stacks": "In 12 stacks, longer leads with refined k-points moved the resistance by under 4%, but by 9% through graphene. In eight, denser k-points moved the work by under 1%. Relaxing 4 Å more of each lead moved the work by up to 3%, and the resistance by up to 4% in six joins and by 5, 9 and 21% through three crystalline films. In 11 such stacks drawn at random, a search of twice the effort from another seed found a form over 0.01 J/m² lower once, by 0.08 J/m². The match matters more: Mo(001) | TiN(001) | Mo(001) had about three times the resistance and twice the adhesion with Mo[100] along TiN[110], atom for atom, as with their cube axes aligned, at 8:9 cells.", "limits": "The film has no vacancies or grain boundaries, and its atoms are at rest, so it lacks a real film's own resistivity, and its resistance needn't rise with its thickness. A real liner is often amorphous, off its formula or oxidised. A small repeat has no widely spaced misfit dislocations, and fixes the crystals' orientation and strain."}, "layers_in_r²SCAN": {"lower Ru": {"crystal": "hcp", "surface_cells": 11, "principal_strains_in_the_plane_percent": [0.0, -0.1], "strain_along_the_normal_percent": 0.0}, "Ta": {"crystal": "bcc", "surface_cells": 9, "principal_strains_in_the_plane_percent": [0.1, 0.0], "height_from_its_lowest_atom_to_its_highest_A": 14.03, "mean_and_largest_distance_of_an_atom_from_its_crystal's_site_A": [0.01, 0.03], "least_angle_between_its_closest_rows_and_those_of_the_crystal_below_deg": 5}, "upper Ru": {"crystal": "hcp", "surface_cells": 11, "principal_strains_in_the_plane_percent": [0.0, -0.1], "strain_along_the_normal_percent": 0.0, "least_angle_between_its_closest_rows_and_those_of_the_crystal_below_deg": 5}, "atoms_added_to_the_lower_and_the_upper_lead's_perfect_face": [0, 0]}, "resistance": {"by_method": {"r²SCAN": {"specific_resistance_fOhm_m2": 1.28, "conductance_per_fOhm_m2": 0.5328, "perfect_crystal's_ballistic_conductance_per_fOhm_m2": 1.69, "percent_of_channels_reflected": 68.5, "change_in_the_resistance_on_every_other_k_point_percent": -0.5}, "PBEsol": {"specific_resistance_fOhm_m2": 1.25, "conductance_per_fOhm_m2": 0.5426, "perfect_crystal's_ballistic_conductance_per_fOhm_m2": 1.68, "percent_of_channels_reflected": 67.7, "change_in_the_resistance_on_every_other_k_point_percent": 0.0}, "LAK": {"specific_resistance_fOhm_m2": 1.35, "conductance_per_fOhm_m2": 0.5142, "perfect_crystal's_ballistic_conductance_per_fOhm_m2": 1.69, "percent_of_channels_reflected": 69.7, "change_in_the_resistance_on_every_other_k_point_percent": 4.9}}, "range_across_methods_as_percent_of_their_mean": 8.2, "what_it_adds_to_a_via_of_10_by_10_nm_in_r²SCAN_ohm": 12.8}, "adhesion": {"Ta | upper Ru": {"work_of_adhesion_J_m2": {"r²SCAN": 5.36, "PBEsol": 5.5, "RPBE": 4.59}, "work_functions_of_the_parted_faces_in_r²SCAN_eV": {"lower half": 4.83, "upper half": 4.96}}}, "with_copper_for_comparison": {"Cu(111) | 7 atomic planes of Ta(110) | Cu(111)": {"specific_resistance_fOhm_m2": {"r²SCAN": 1.42, "PBEsol": 1.27, "LAK": 1.7}, "work_of_adhesion_J_m2": {"r²SCAN": 3.49, "PBEsol": 3.61, "RPBE": 2.77}}}, "bonds_and_charges_in_r²SCAN": {"lower Ru | Ta": {"spacing_of_the_two_first_layers_A": 2.28, "their_ranges_of_heights_A": [0.08, 0.02], "pairs_of_the_two_materials": {"Ru-Ta": {"shortest_A": 2.57, "within_3.48_A": {"per_nm2": 44.5, "mean_A": 2.87}}}, "atoms_at_the_interface": {"lower Ru": {"Ru": {"atoms": 11, "mean_bader_charge_e": -0.34}}, "Ta": {"Ta": {"atoms": 9, "mean_bader_charge_e": 0.4}}}}, "Ta | upper Ru": {"spacing_of_the_two_first_layers_A": 2.28, "their_ranges_of_heights_A": [0.03, 0.08], "pairs_of_the_two_materials": {"Ta-Ru": {"shortest_A": 2.57, "within_3.48_A": {"per_nm2": 44.5, "mean_A": 2.87}}}, "atoms_at_the_interface": {"Ta": {"Ta": {"atoms": 9, "mean_bader_charge_e": 0.41}}, "upper Ru": {"Ru": {"atoms": 11, "mean_bader_charge_e": -0.34}}}}, "the leads' deeper relaxed planes": {"lower Ru": {"Ru": {"atoms": 22, "mean_bader_charge_e": 0.01}}, "upper Ru": {"Ru": {"atoms": 22, "mean_bader_charge_e": 0.0}}}, "net_bader_charge_e_per_nm2": {"lower Ru": -5.3, "Ta": 10.6, "upper Ru": -5.3}}, "structure": {"about": "The relaxed slab. Its first 22 atoms and its next 22 are perfect crystal, which the lower and the upper lead continue.", "cell_A": [[4.6805, 0.0, 0.0], [-2.3402, 14.8727, 0.0], [0.0, 0.0, 49.0]], "atoms_A": [["Ru", 0.0, 0.0, 8.631], ["Ru", 0.0, 2.704, 8.631], ["Ru", 0.0, 5.408, 8.631], ["Ru", 0.0, 8.112, 8.631], ["Ru", 0.0, 10.817, 8.631], ["Ru", 0.0, 13.521, 8.631], ["Ru", 2.34, 1.352, 8.631], ["Ru", 2.34, 4.056, 8.631], ["Ru", 2.34, 6.76, 8.631], ["Ru", 2.34, 9.464, 8.631], ["Ru", 2.34, 12.169, 8.631], ["Ru", -1.56, 13.521, 6.5], ["Ru", 0.78, 1.352, 6.5], ["Ru", 0.78, 4.056, 6.5], ["Ru", 0.78, 6.76, 6.5], ["Ru", 0.78, 9.464, 6.5], ["Ru", 0.78, 12.169, 6.5], ["Ru", 3.12, 0.0, 6.5], ["Ru", 3.12, 2.704, 6.5], ["Ru", 3.12, 5.408, 6.5], ["Ru", 3.12, 8.112, 6.5], ["Ru", -1.56, 10.817, 6.5], ["Ru", 2.346, 3.364, 39.988], ["Ru", 2.346, 0.66, 39.988], ["Ru", 0.006, 12.828, 39.988], ["Ru", 0.006, 10.124, 39.988], ["Ru", 0.006, 7.42, 39.988], ["Ru", 0.006, 4.716, 39.988], ["Ru", 0.006, 2.012, 39.988], ["Ru", 2.346, 14.18, 39.988], ["Ru", 2.346, 11.476, 39.988], ["Ru", 2.346, 8.772, 39.988], ["Ru", 2.346, 6.068, 39.988], ["Ru", 3.126, 2.012, 42.12], ["Ru", 0.786, 14.18, 42.12], ["Ru", 0.786, 11.476, 42.12], ["Ru", 0.786, 8.772, 42.12], ["Ru", 0.786, 6.068, 42.12], ["Ru", 0.786, 3.364, 42.12], ["Ru", 0.786, 0.66, 42.12], ["Ru", -1.555, 12.828, 42.12], ["Ru", -1.555, 10.124, 42.12], ["Ru", 3.126, 7.42, 42.12], ["Ru", 3.126, 4.716, 42.12], ["Ru", -1.585, 13.494, 15.021], ["Ru", 0.726, 1.353, 15.071], ["Ru", 0.758, 4.083, 15.017], ["Ru", 0.821, 6.781, 15.008], ["Ru", 0.84, 9.455, 15.042], ["Ru", 0.786, 12.139, 14.989], ["Ru", 0.734, 14.858, 15.058], ["Ru", 3.076, 2.72, 15.055], ["Ru", 3.129, 5.437, 14.988], ["Ru", 3.181, 8.119, 15.044], ["Ru", -1.523, 10.793, 15.004], ["Ru", 4.664, 0.002, 12.907], ["Ru", -0.016, 2.701, 12.906], ["Ru", 0.016, 5.412, 12.876], ["Ru", 0.037, 8.116, 12.876], ["Ru", 0.029, 10.808, 12.871], ["Ru", -0.004, 13.523, 12.894], ["Ru", 2.319, 1.352, 12.91], ["Ru", 2.338, 4.054, 12.892], ["Ru", 2.37, 6.768, 12.871], ["Ru", 2.377, 9.459, 12.876], ["Ru", 2.355, 12.165, 12.878], ["Ru", -1.563, 13.526, 10.769], ["Ru", 0.769, 1.352, 10.768], ["Ru", 0.777, 4.052, 10.769], ["Ru", 0.794, 6.762, 10.764], ["Ru", 0.798, 9.463, 10.762], ["Ru", 0.785, 12.171, 10.767], ["Ru", 3.112, 0.004, 10.769], ["Ru", 3.112, 2.7, 10.769], ["Ru", 3.126, 5.406, 10.767], ["Ru", 3.139, 8.113, 10.762], ["Ru", -1.547, 10.816, 10.765], ["Ta", -0.357, 6.314, 17.301], ["Ta", 1.972, 7.972, 17.317], ["Ta", -0.368, 9.632, 17.316], ["Ta", 1.983, 11.29, 17.299], ["Ta", -0.346, 12.94, 17.296], ["Ta", 1.995, 14.588, 17.306], ["Ta", 1.993, 1.364, 17.312], ["Ta", -0.343, 3.013, 17.305], ["Ta", 1.996, 4.662, 17.295], ["Ta", -0.366, 4.671, 19.644], ["Ta", 1.984, 6.32, 19.647], ["Ta", -0.35, 7.973, 19.651], ["Ta", 1.991, 9.629, 19.651], ["Ta", -0.354, 11.281, 19.646], ["Ta", 1.976, 12.931, 19.644], ["Ta", -0.372, 14.583, 19.648], ["Ta", 4.305, 1.365, 19.651], ["Ta", 1.967, 3.019, 19.647], ["Ta", -0.385, 3.018, 21.966], ["Ta", 1.967, 4.67, 21.963], ["Ta", -0.358, 6.322, 21.963], ["Ta", 1.993, 7.974, 21.963], ["Ta", -0.345, 9.627, 21.963], ["Ta", 1.987, 11.279, 21.962], ["Ta", -0.367, 12.931, 21.963], ["Ta", 1.959, 14.583, 21.966], ["Ta", 1.953, 1.364, 21.967], ["Ta", 4.31, 1.362, 24.31], ["Ta", 1.975, 3.015, 24.31], ["Ta", -0.359, 4.668, 24.311], ["Ta", 1.985, 6.322, 24.311], ["Ta", -0.356, 7.975, 24.31], ["Ta", 1.98, 9.628, 24.311], ["Ta", -0.367, 11.28, 24.312], ["Ta", 1.968, 12.932, 24.312], ["Ta", -0.373, 14.583, 24.311], ["Ta", 1.964, 14.585, 26.657], ["Ta", 1.979, 1.364, 26.659], ["Ta", -0.348, 3.015, 26.658], ["Ta", 1.997, 4.668, 26.657], ["Ta", -0.349, 6.322, 26.657], ["Ta", 1.978, 7.974, 26.658], ["Ta", -0.377, 9.626, 26.657], ["Ta", 1.955, 11.279, 26.655], ["Ta", -0.386, 12.933, 26.655], ["Ta", 1.967, 12.933, 28.972], ["Ta", -0.369, 14.587, 28.976], ["Ta", 4.321, 1.365, 28.977], ["Ta", 1.991, 3.015, 28.972], ["Ta", -0.347, 4.669, 28.968], ["Ta", 1.991, 6.323, 28.97], ["Ta", -0.357, 7.974, 28.975], ["Ta", 1.973, 9.624, 28.976], ["Ta", -0.373, 11.277, 28.973], ["Ta", 1.996, 11.28, 31.312], ["Ta", -0.346, 12.93, 31.31], ["Ta", 1.997, 14.58, 31.32], ["Ta", 1.993, 1.357, 31.326], ["Ta", -0.36, 3.011, 31.315], ["Ta", 1.974, 4.669, 31.301], ["Ta", -0.362, 6.328, 31.31], ["Ta", 1.991, 7.983, 31.324], ["Ta", -0.341, 9.632, 31.323], ["Ru", 3.145, 2.039, 33.631], ["Ru", 0.746, 14.201, 33.575], ["Ru", 0.735, 11.466, 33.555], ["Ru", 0.782, 8.742, 33.625], ["Ru", 0.841, 6.054, 33.588], ["Ru", 0.834, 3.381, 33.6], ["Ru", 0.773, 0.688, 33.616], ["Ru", -1.608, 12.833, 33.551], ["Ru", -1.587, 10.1, 33.587], ["Ru", 3.154, 7.394, 33.626], ["Ru", 3.188, 4.717, 33.573], ["Ru", 2.378, 3.372, 35.748], ["Ru", 2.349, 0.659, 35.734], ["Ru", -0.015, 12.827, 35.711], ["Ru", -0.003, 10.127, 35.722], ["Ru", 0.031, 7.412, 35.748], ["Ru", 0.043, 4.717, 35.743], ["Ru", 0.026, 2.017, 35.747], ["Ru", 2.333, 14.177, 35.718], ["Ru", 2.327, 11.478, 35.712], ["Ru", 2.355, 8.771, 35.738], ["Ru", 2.381, 6.061, 35.746], ["Ru", 3.134, 2.011, 37.854], ["Ru", 0.778, 14.176, 37.851], ["Ru", 0.776, 11.479, 37.851], ["Ru", 0.788, 8.776, 37.852], ["Ru", 0.803, 6.066, 37.856], ["Ru", 0.801, 3.365, 37.856], ["Ru", 0.785, 0.656, 37.852], ["Ru", -1.565, 12.827, 37.852], ["Ru", -1.559, 10.129, 37.851], ["Ru", 3.136, 7.42, 37.854], ["Ru", 3.145, 4.716, 37.858]]}, "run_times": ["r²SCAN relaxation of a bulk crystal, in our DFT code, 2 runs (1 to 2 atoms): 5 to 7 s each on 8 vCPUs (AMD EPYC).", "r²SCAN relaxation of the bulk crystals on their common plane lattice, in our DFT code (1 atoms): 43 s on 8 vCPUs (AMD EPYC).", "search for the stack's forms with the learned potentials PET-MAD-XS and PET-MAD, 2 runs (173 atoms): 489 to 565 s each on 16 vCPUs (Intel Xeon).", "r²SCAN relaxation of the stack, in our DFT code (173 atoms): 2,162 s on 32 vCPUs (Intel Xeon).", "r²SCAN single point, in our DFT code (173 atoms): 178 s on one H100.", "r²SCAN relaxation of one of the parted halves, in our DFT code (118 atoms): 31 s on one H100.", "r²SCAN single point, in our DFT code (118 atoms): 3,465 s on 32 vCPUs (AMD EPYC).", "PBEsol relaxation of a bulk crystal, in our DFT code (2 atoms): 10 s on 8 vCPUs (AMD EPYC).", "PBEsol single point, in our DFT code, 2 runs (118 to 173 atoms): 79 to 98 s each on one H100.", "RPBE relaxation of a bulk crystal, in our DFT code (2 atoms): 7 s on 8 vCPUs (AMD EPYC).", "RPBE single point, in our DFT code, 2 runs (118 to 173 atoms): 75 to 98 s each on one H100.", "r²SCAN relaxation of one of the parted halves, in our DFT code (55 atoms): 113 s on 16 vCPUs (AMD EPYC).", "r²SCAN single point, in our DFT code (55 atoms): 3,086 s on 16 vCPUs (Intel Xeon).", "PBEsol single point, in our DFT code (55 atoms): 1,110 s on 16 vCPUs (Intel Xeon).", "RPBE single point, in our DFT code (55 atoms): 823 s on 16 vCPUs (Intel Xeon).", "PBEsol single point, in our DFT code, in which at least one calculation stopped for want of memory: 1,727 s on 32 vCPUs (Intel Xeon).", "RPBE single point, in our DFT code, in which at least one calculation stopped for want of memory: 285 s on 32 vCPUs (AMD EPYC).", "r²SCAN transmission in our DFT code (294 atoms): 238 s on one H100.", "PBEsol transmission in our DFT code (294 atoms): 230 s on one H100.", "LAK transmission in our DFT code (294 atoms): 350 s on one H100."]}